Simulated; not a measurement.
{"formula": "YPdSb", "space_group": "F-43m", "property": "doping limits", "method": {"name": "r²SCAN supercells of the charged native defects, at one k-point, corrected for their size, and set against HSE06's band edges", "program": "VASP 6.6.1, with our DFT code for the band edges and the permittivity, and pydefect 0.10.1 for the correction", "known_error": "Where two crystals' limits differed by 0.75 eV or more, the one with the lower value had reached the higher measured carrier density in 26 of 26 p-type pairs, mostly against three oxides, and 36 of 47 n-type ones, and in wide gaps the limits can be too hopeful by 0.7 eV or more."}, "notes": ["A limit is the Fermi level at which the first of these native defects costs nothing, and says nothing of whether a dopant dissolves or is shallow."], "caution": "The crystal's structure or ground state is in some doubt; see the notes after the results.", "structure": {"cell": {"a": 6.575}, "sites": [["Y", "4a", 0, 0, 0], ["Pd", "4c", 0.25, 0.25, 0.25], ["Sb", "4b", 0.5, 0.5, 0.5]], "relaxed_in": "r²SCAN", "starting_structure": "a calculated one from the Materials Project"}, "values": {"host_band_gap_eV": 0.43, "p_type_limit_above_valence_band_eV": -1.56, "n_type_limit_below_conduction_band_eV": -0.76, "growth_for_these_limits": "the best for each doping"}, "ground_state": {"method": "r²SCAN", "program": "our DFT code", "energy_above_hull_meV_per_atom": 0, "magnetic_order": "none"}, "notes_on_the_results": {"notes": ["The limits are from vacancies of Y, Pd and Sb; interstitial Y, Pd and Sb; the antisites Y on Pd, Y on Sb, Pd on Y, Pd on Sb, Sb on Y and Sb on Pd. Net charges are in brackets, with any spin. The elements' usual charges are no guide here, so each is taken with its electrons paired at growing charges of both signs, up to one that is too great for it, and beyond 4 only as far as its ions' full charges lead. One that involves only Y keeps its usual charge, though. Unpaired electrons are tried where one of those states has a level for them. A listed state needn't be the defect's stable one anywhere in the gap, and at a high charge may include carriers that the host traps beside it. A defect that rebuilds its bonds in a way that wasn't calculated may cost less, which would make a limit too hopeful. The supercell has 48 atoms, and its images lie 11.4 Å apart. There, at one mean-value k-point, away from Γ, VASP relaxed 116 defect structures with PBEsol, and then, with r²SCAN, each defect's best at each charge that it held. A relaxation stops, often at its first step in the second functional, once it is predicted to gain under 4 meV more in the first or 8 meV in the second, and that gain is counted. One that runs out of steps may have up to 50 meV left. The size correction (after Kumagai and Oba) uses a static permittivity of 18.0.", "Aligned by the mean electrostatic potential, HSE06's valence-band top lies 0.12 eV below r²SCAN's, and its conduction-band bottom 0.01 eV above r²SCAN's, whose gap is 0.30 eV with the supercell's settings. These values leave out spin–orbit coupling, which narrows the ground state's gap by 0.08 eV. The chemical potentials are bounded by the crystal's competing phases, calculated in our DFT code with r²SCAN at 0 K. Any lower form of its own formula is ignored.", "p-type limit: −1.56 eV, counted from the valence-band top into the gap, and so inside the band. Only with the Fermi level there would interstitial Y (3+), Pd on Y (3+) and Sb on Pd (4+, spin 1/2) cost nothing. This is in the growth that favours p-type doping most, with chemical potentials, counted from the elements at 0 K, of −2.73 eV for Y, −0.47 eV for Pd and −0.54 eV for Sb.", "In that growth, with the Fermi level at the valence-band top, the formation energies, in the order in which the donors would pin it, are 4.68 eV for interstitial Y (3+), 4.68 eV for Pd on Y (3+), 6.24 eV for Sb on Pd (4+, spin 1/2), 4.97 eV for interstitial Sb (3+), 3.56 eV for Pd on Y (2+, spin 1/2), 5.41 eV for the Sb vacancy (3+), 5.45 eV for Sb on Pd (3+), 7.84 eV for Y on Sb (4+), 4.50 eV for the Sb vacancy (2+, spin 1/2), 6.97 eV for Y on Sb (3+, spin 1/2), 4.71 eV for interstitial Sb (2+, spin 1/2), 4.83 eV for Sb on Pd (2+, spin 1/2), 7.65 eV for Y on Pd (3+), 2.70 eV for Pd on Sb (+), 2.81 eV for Pd on Y (+), 6.34 eV for Y on Sb (2+), 7.41 eV for Y on Pd (2+, spin 1/2), 3.87 eV for the Sb vacancy (+), 4.50 eV for interstitial Sb (+), 4.57 eV for Sb on Pd (+), 6.13 eV for Y on Sb (+, spin 1/2) and 7.30 eV for Y on Pd (+). Where a defect costs more at a greater charge, by these energies it never takes that charge with the Fermi level in the gap. Interstitial Y (3+) has 4 Sb at 2.91 Å, 4 Y at 3.08 Å and 6 Pd at 3.22 Å.", "n-type limit: −0.76 eV, counted from the conduction-band bottom into the gap, and so inside the band. Only with the Fermi level there would the Y vacancy (3−) and Pd on Sb (3−, spin 1) cost nothing. This is in the growth that favours n-type doping most, with chemical potentials, counted from the elements at 0 K, of −1.26 eV for Y, −0.93 eV for Pd and −1.53 eV for Sb, in equilibrium with solid YSb from the Materials Project.", "In that growth, with the Fermi level at the conduction-band bottom, the formation energies, in the order in which the acceptors would pin it, are 2.29 eV for the Y vacancy (3−), 2.29 eV for Pd on Sb (3−, spin 1), 2.89 eV for Pd on Y (3−), 1.93 eV for Pd on Sb (2−, spin 3/2), 2.73 eV for the Y vacancy (2−, spin 1/2), 3.16 eV for Pd on Y (2−, spin 1/2), 3.48 eV for Y on Sb (2−), 1.98 eV for Pd on Sb (−, spin 1), 5.37 eV for Y on Pd (2−, spin 1/2), 3.10 eV for the Sb vacancy (−), 3.48 eV for Y on Sb (−, spin 1/2), 3.65 eV for Pd on Y (−, spin 1), 4.94 eV for Sb on Pd (−), 5.15 eV for Y on Pd (−) and 5.83 eV for interstitial Sb (−). Where a defect costs more at a greater charge, by these energies it never takes that charge with the Fermi level in the gap. Around the Y vacancy (3−), its 4 nearest Pd (at first 2.85 Å away) move about 0.05 Å outwards, and its 6 nearest Sb (at first 3.29 Å away) move about 0.05 Å inwards.", "The Pd vacancy (2+), the Pd vacancy (+), interstitial Pd (2+), interstitial Pd (+), Y on Sb (6+), Y on Sb (5+), Pd on Sb (3+), Pd on Sb (2+), Sb on Y (2+) and Sb on Y (+) are left out, since each doesn't hold that charge here, and takes electrons from the valence band or from distant atoms. The Pd vacancy (2−), the Pd vacancy (−), the Sb vacancy (3−), the Sb vacancy (2−), interstitial Pd (2−), interstitial Pd (−), interstitial Sb (3−), interstitial Sb (2−), Y on Pd (3−), Y on Sb (4−), Y on Sb (3−), Sb on Y (2−), Sb on Y (−), Sb on Pd (3−) and Sb on Pd (2−) are left out, since each doesn't hold that charge here, and gives electrons to the conduction band or to distant atoms. Whether a defect holds a charge was tested only in PBEsol or r²SCAN, so a state that is left out might be held with the Fermi level between r²SCAN's band edge and HSE06's. The p-type limit lies beyond r²SCAN's own band edge, so such a state could pin the Fermi level sooner. A hole or an electron in a wide orbital that is made of a band's own states is taken to move with that band's edge from r²SCAN to HSE06. The formation energies above include that change, which is 0.25 eV for the Sb vacancy (3+), 0.12 eV for the Sb vacancy (2+, spin 1/2), 0.02 eV for Y on Pd (+), 0.01 eV for Y on Pd (2+, spin 1/2), 0.25 eV for Y on Sb (4+), 0.12 eV for Y on Sb (3+, spin 1/2), 0.49 eV for Pd on Y (+), 0.74 eV for Pd on Y (3+), 0.62 eV for Pd on Y (2+, spin 1/2), 0.12 eV for Sb on Pd (4+, spin 1/2), 0.12 eV for the Y vacancy (2−, spin 1/2), 0.02 eV for the Sb vacancy (−), 0.02 eV for interstitial Sb (−), 0.02 eV for Y on Pd (−), 0.04 eV for Y on Pd (2−, spin 1/2), 0.04 eV for Y on Sb (2−), 0.03 eV for Y on Sb (−, spin 1/2), 0.25 eV for Pd on Y (−, spin 1), 0.12 eV for Pd on Y (2−, spin 1/2), 0.01 eV for Pd on Sb (−, spin 1), 0.02 eV for Pd on Sb (3−, spin 1) and 0.02 eV for Pd on Sb (2−, spin 3/2). Far inside a band, a charge state that wasn't calculated can form first. So may one that the defect doesn't hold at the band's edge. Such a limit can therefore be too hopeful, by up to about 1 eV.", "The remaining notes are on the crystal's structure and ground state.", "Without spin–orbit coupling, a narrow gap in r²SCAN of a compound of Sb, Te, Hg or Tl can be too wide as well as too narrow."]}, "run_times": {"this_property": ["Our DFT code, r²SCAN single point (3 atoms, 5×5×5 k-mesh): 2 s on 4 vCPUs (AMD EPYC 9R45).", "Our DFT code, HSE06 single point with band energies (3 atoms, 6×6×6 k-mesh, bands at 1 k-point): 12 s on 16 vCPUs (AMD EPYC).", "Our DFT code, r²SCAN single point with band energies (3 atoms, 7×7×7 k-mesh, bands at 4 k-points): 3 s on 4 vCPUs (AMD EPYC).", "Our DFT code, r²SCAN DFPT Γ-point phonons, permittivity and Born charges with their ground state (3 atoms, 7×7×7 k-mesh, further k-points of its own for the field's response): 26 s on 4 vCPUs (AMD EPYC).", "pydefect, finite-size charge corrections, 164 runs: 1 to 3 s each on 4 vCPUs, summing to 5.9 min.", "Its runs, timed or not, include those on the perfect crystal, and any on an element, but not those behind its hull of competing phases."]}}